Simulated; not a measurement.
{"formula": "TlHCl2", "space_group": "I4/mcm", "property": "spin–orbit splittings at the band edges", "method": {"name": "r²SCAN with spin–orbit coupling", "program": "dft", "known_error": "In our tests on 11 semiconductors with no atom heavier than tellurium, r²SCAN's split-off energies were typically 5% under the measured ones (in Carrier and Wei, arXiv:cond-mat/0403409), while its gaps are usually too narrow, and its spin splittings have had only one test against measurement (Sakano et al., arXiv:1205.3005)."}, "notes": ["The bands, and so the gap, were made self-consistent with spin–orbit coupling, with no atom moved.", "The crystal has an inversion, which with time reversal keeps every level twofold, so no band's spins are split.", "Coordinates of k are in the reciprocal axes of the conventional cell.", "The remaining notes are on the crystal's structure and ground state.", "Without spin–orbit coupling, the gap in r²SCAN+rVV10 of a halide of Tl or Pb is typically about 10% too narrow.", "With spin–orbit coupling a gap in r²SCAN+rVV10 is usually too narrow, so it needn't be nearer the real one than the gap without."], "structure": {"cell": {"a": 7.031, "c": 7.66}, "sites": [["Tl", "4a", 0, 0, 0.25], ["H", "4d", 0, 0.5, 0], ["Cl", "8h", 0.1563, 0.6563, 0]], "relaxed_in": "r²SCAN+rVV10", "starting_structure": "a calculated one, made by putting other elements into a structure from the Materials Project or the Crystallography Open Database and relaxing it with the learned potential PET-OMat"}, "values": {"r²SCAN_gap_without_the_coupling_eV": 3.08, "r²SCAN_gap_with_the_coupling_eV": 2.8, "valence_top_at": "zone-boundary point k = (0, 0, 1)", "conduction_bottom_at": "zone-boundary point k = (0, 0, 1)", "valence_spin_splitting_meV": 0, "valence_spin_splitting_coefficient_α_eV_Å": 0, "conduction_spin_splitting_meV": 0, "conduction_spin_splitting_coefficient_α_eV_Å": 0}, "ground_state": {"method": "r²SCAN+rVV10", "program": "dft", "energy_above_hull_meV_per_atom": 0, "magnetic_order": "none"}, "notes_on_the_results": {"notes": ["Without the coupling, neither edge is a threefold level that lies clear of the other bands, so no split-off energy is given."]}, "run_times": {"this_property": ["r²SCAN single point, 2 runs (8 atoms): 5 s (75 k-points) and 7 s (192 k-points) on 4 vCPUs (AMD EPYC).", "r²SCAN single point with band energies, 2 runs (8 atoms, 75 k-points): 5 s (bands at 17 k-points) and 9 s (bands at 59 k-points) on 4 vCPUs (AMD EPYC).", "r²SCAN+SOC single point with band energies (8 atoms, 75 k-points, with a search for the band edges over many further k-points): 7 s on 16 vCPUs (AMD EPYC).", "Together these used 3.6 vCPU-minutes."]}}